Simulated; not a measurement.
{"property": "formation energy and charge levels of a defect in a 2D semiconductor or insulator", "host": "monolayer SnSe₂ (1T)", "formula": "SnSe2", "defect": "a vacancy on a site of Se", "symbol": "v_Se", "series": ["Atoms on a site of Se, in monolayer SnSe₂, with what is put in changing", "Monolayers with a vacancy on the site of an anion, with the host changing"], "method": "Plane-wave PAW DFT in our DFT code, on a free-standing monolayer that repeats only in its plane, with no symmetry and no vibrations. r²SCAN+rVV10 made 79 rough relaxations in a cell of 36 sites at one k-point, from different sites, remade bonds, random moves and net spins, and from the lowest neutral shapes among 120 relaxations in the learned potential PET-MAD and in another. r²SCAN+rVV10 relaxed the lowest few at each charge in the main cell of 108 sites at Γ, and HSE06, which has no dispersion here, relaxed the lowest few of those, and each charge's shape at the next. r²SCAN+rVV10 also tried HSE06's lowest. rev-vdW-DF2 relaxed only r²SCAN+rVV10's lowest, or failing that HSE06's. Each of these three functionals has its own lattice, which is held. Forces were brought under 0.025 eV/Å. The charges from −2 to +2 were tried. The screened hybrid is a single point on HSE06's structure. It is r²SCAN with a share of exact exchange that follows the sheet's calculated screening, from 10% at short range to 100% at long range. Spin–orbit coupling is only in the values that name it, which are single points with any moment along the normal. Each listed charge's lowest state in the main cell was tested by our DFT code's search for lower electronic states. A charged cell is corrected to a lone defect by our own form of the dielectric-slab correction (after Komsa and others, Phys. Rev. X 4, 031044), with r²SCAN+rVV10's static polarisabilities and the far atoms' potentials.", "lab_check_and_known_error": "This kind missed its lab check for levels, sites and ionisation energies, and passed it for the type of doping. The levels were measured by tunnelling in Mo and W dichalcogenides on substrates, while these sheets are free, and are themselves uncertain by 0.1 to 0.35 eV. With spin–orbit shifts added, HSE06's one-electron levels missed 21 measured depths by 0.30 eV on average (14% of the gap, against a mark of 10%), mostly by being shallower, and ordered 87% of clearly different pairs rightly. Its charge transition levels missed 12 by 0.29 eV (15%), the screened hybrid's by 0.27 (14%), and both ordered only 55% rightly. HSE06 had the measured type of doping in 24 of 26 cases, and the site, shape or spin in 10 of 14, some of them measured on thicker crystals, and two hosts' ionisation energies missed by 3% on average. Before doubtful measurements were set aside those were 25 of 29, 10 of 15 and, for three hosts, 6%. No formation energy was checked against a measurement. In r²SCAN+rVV10, and mostly in Mo and W dichalcogenides, a cell about twice as large moved formation energies and levels by 0.02 eV on average (under 1% of the mean energy or gap), though a shallow carrier's can move by 0.2. In that functional VASP repeated 49 formation energies to 0.02 eV on average (0.7% of their mean size), and 99 levels to under 0.01 eV (0.3% of the gap). In 59 cases from across this kind, a search with three times the starts found an HSE06 state that was over 0.1 eV lower (4% of a typical gap) at 10 of 195 charges, by up to 0.85 eV, though at none in a Mo or W dichalcogenide.", "definitions": "A defect counts as named while its guests stay near their sites and no other atom leaves its own by most of a bond. Other defects of the same atoms, such as swaps, weren't searched in full. Charge transition levels are thermodynamic, between the lowest shapes and spins found at each charge, and include the weakly screened energy of charging a sheet in vacuum. Of the band gaps, only the screened hybrid's and G₀W₀'s have that energy too, so a level just beyond another method's edge (a negative depth) can be inside a free sheet's gap. The screened hybrid's depths can be a few tenths of an eV too large, as its gap is mostly wider than G₀W₀'s and lacks spin–orbit coupling. A substrate or a dielectric would narrow the gap, and make donors and acceptors shallower. A carrier spreads over the cell if its mean weight on the outer half of the atoms is over 60% of that on all. A charge that is only such a carrier isn't counted, and a method that doesn't hold a charge has no value for its levels. A defect that is positive at mid-gap acts as a donor, and one that is negative as an acceptor, while a neutral one may still be a deep trap. There two charges are given where a level lies within 0.1 eV, and a neutral defect's spread carrier counts as given up. The screening length is 2π times the in-plane polarisability. One-electron levels are Kohn–Sham eigenvalues above that method's valence band, aligned by the far atoms with no charge correction. They're among the ten bands on either side of the last filled one, less those that spread over the cell. Without spin or spin–orbit coupling each holds two electrons. HSE06's solid reservoirs have r²SCAN+rVV10's cells, which are scaled to its own minimum unless they hold layers, chains or molecules. In a limit that is rich in one of the host's elements, the monolayer sets the other's, and no further compound is considered. A method in which the monolayer is unstable against its elements has no such limits. Heights count from the bent sheet, and nearest atoms are in Å from the defect's middle, with z along the normal. Moments are Hirshfeld's. A small v is a vacancy.", "notes": ["At the charge -1, HSE06 didn't hold a further electron at the defect."], "host_values": {"lattice_constants_Å": {"HSE06": [3.823], "r²SCAN+rVV10": [3.815], "rev-vdW-DF2": [3.848]}, "bonds_in_HSE06_Å": {"Sn–Se": [2.7]}, "band_gap_eV": {"HSE06": 1.52, "screened hybrid": 2.36, "r²SCAN+rVV10": 1.1, "rev-vdW-DF2": 0.71, "r²SCAN+rVV10 with spin–orbit coupling": 1.08, "G₀W₀ from r²SCAN, on HSE06's structure": 2.19}, "valence_band_from_the_vacuum_eV": {"HSE06": -6.58, "screened hybrid": -7.05, "r²SCAN+rVV10": -6.34, "rev-vdW-DF2": -6.17, "r²SCAN+rVV10 with spin–orbit coupling": -6.29}, "static_screening_length_in_r²SCAN+rVV10_Å": 57.8, "carriers_trapped_by_the_perfect_sheet": {"about": "In the same cells and methods, the sheet with no defect was searched for a pair of holes or of electrons that traps itself, from joined atoms and broken bonds, and in HSE06 for a single carrier, from a few distortions. A positive depth means that they are lower trapped than in the band, and a negative one that the state is metastable. No barrier to trapping was calculated, and none of this was checked against a measurement.", "states": [{"carriers": "two holes", "structure_in_HSE06": "Of the host's atoms, these have drawn together: Se–Se from 3.82 to 2.39 Å. Of the host's atoms, these have drawn apart: Se–Sn from 2.70 to 3.85 Å (×2). The sheet bends by 0.2 Å across the cell.", "transition": "(+2/0)", "above_the_valence_band_eV": {"HSE06": -0.08, "screened hybrid": 0.24, "r²SCAN+rVV10": -0.44}}]}, "formation_energy_eV_per_formula_unit": {"HSE06": -1.22, "r²SCAN+rVV10": -1.11, "rev-vdW-DF2": -0.81}}, "formation_energy_when_neutral_eV": {"from solid Se (P3_121)": {"HSE06": 1.42, "r²SCAN+rVV10": 1.59, "rev-vdW-DF2": 1.0}, "Sn-rich": {"HSE06": 0.81, "r²SCAN+rVV10": 1.03, "rev-vdW-DF2": 0.6}, "Se-rich": {"HSE06": 1.42, "r²SCAN+rVV10": 1.59, "rev-vdW-DF2": 1.0}}, "charge_with_the_Fermi_level_at_mid_gap": {"HSE06": "+1 or 0", "screened hybrid": "+1", "r²SCAN+rVV10": "+1 or 0", "rev-vdW-DF2": "+1 or 0"}, "charges_stable_within_the_gap": {"HSE06": [2, 1, 0], "screened hybrid": [2, 1, 0]}, "charge_transition_levels": [{"transition": "(+2/+1)", "caution": "Some of these results are doubtful; see the notes after them.", "from_the_vacuum_eV": {"HSE06": -6.01, "screened hybrid": -6.11, "r²SCAN+rVV10": -6.15, "rev-vdW-DF2": -6.35, "r²SCAN+rVV10 with spin–orbit coupling": -6.14}, "above_the_valence_band_eV": {"HSE06": 0.57, "screened hybrid": 0.94, "r²SCAN+rVV10": 0.19, "rev-vdW-DF2": -0.17, "r²SCAN+rVV10 with spin–orbit coupling": 0.16}, "below_the_conduction_band_eV": {"HSE06": 0.95, "screened hybrid": 1.42, "r²SCAN+rVV10": 0.92, "rev-vdW-DF2": 0.89, "r²SCAN+rVV10 with spin–orbit coupling": 0.92}, "notes_on_the_results": {"caution": ["In r²SCAN+rVV10, rev-vdW-DF2 and r²SCAN+rVV10 with spin–orbit coupling a carrier spreads over the cell, unlike in HSE06."]}}, {"transition": "(+1/0)", "caution": "Some of these results are doubtful; see the notes after them.", "from_the_vacuum_eV": {"HSE06": -5.74, "screened hybrid": -5.77, "r²SCAN+rVV10": -5.71, "rev-vdW-DF2": -5.8, "r²SCAN+rVV10 with spin–orbit coupling": -5.7}, "above_the_valence_band_eV": {"HSE06": 0.84, "screened hybrid": 1.28, "r²SCAN+rVV10": 0.63, "rev-vdW-DF2": 0.38, "r²SCAN+rVV10 with spin–orbit coupling": 0.59}, "below_the_conduction_band_eV": {"HSE06": 0.68, "screened hybrid": 1.08, "r²SCAN+rVV10": 0.48, "rev-vdW-DF2": 0.34, "r²SCAN+rVV10 with spin–orbit coupling": 0.48}, "notes_on_the_results": {"caution": ["In r²SCAN+rVV10, rev-vdW-DF2 and r²SCAN+rVV10 with spin–orbit coupling a carrier spreads over the cell, unlike in HSE06."]}}, {"transition": "(0/-2)", "caution": "Some of these results are doubtful; see the notes after them.", "from_the_vacuum_eV": {"HSE06": -4.58, "screened hybrid": -4.62, "r²SCAN+rVV10": -4.69, "r²SCAN+rVV10 with spin–orbit coupling": -4.68}, "above_the_valence_band_eV": {"HSE06": 2.0, "screened hybrid": 2.43, "r²SCAN+rVV10": 1.64, "r²SCAN+rVV10 with spin–orbit coupling": 1.62}, "below_the_conduction_band_eV": {"HSE06": -0.48, "screened hybrid": -0.06, "r²SCAN+rVV10": -0.54, "r²SCAN+rVV10 with spin–orbit coupling": -0.54}, "notes_on_the_results": {"caution": ["The defect overlaps its images, so this value depends on the cell's size. In r²SCAN+rVV10 it moves by +0.19 eV from Γ to the zone's boundary. At the charge -2 the carrier is lower when spread over the cell in r²SCAN+rVV10, where a higher state that holds it is counted."]}}], "agreement_of_the_methods": "HSE06, r²SCAN+rVV10 and rev-vdW-DF2 agree on the sign of the formation energy from the elements, and span 0.59 eV, or 37% of the largest. HSE06, screened hybrid, r²SCAN+rVV10 and rev-vdW-DF2 agree on its charge at mid-gap, though a level lies close to there. From the vacuum, the 4 functionals' (+2/+1) levels span 0.34 eV, or 22% of HSE06's gap. From the vacuum, the 4 functionals' (+1/0) levels span 0.09 eV, or 6% of HSE06's gap. From the vacuum, the 3 functionals' (0/-2) levels span 0.11 eV, or 7% of HSE06's gap.", "states": [{"charge": 2, "method": "HSE06", "net_spin_μB": 0, "structure": "A site of Se is empty, and around it Sn–Sn is 4.30 Å, against 3.82 Å in the perfect sheet.", "one_electron_levels_in_the_gap_eV": {"HSE06": [], "r²SCAN+rVV10 with spin–orbit coupling": []}, "charge_correction_eV": 2.2, "nearest_atoms": ["Sn -2.15 1.24 -0.31", "Sn 2.15 1.24 -0.31", "Sn 0.00 -2.48 -0.31", "Se 1.90 3.22 1.44", "Se 1.84 -3.26 1.44", "Se -1.90 3.22 1.44", "Se 3.74 0.04 1.44", "Se -1.84 -3.26 1.44", "Se -3.74 0.04 1.44", "Se 0.00 2.15 -1.60", "Se 1.86 -1.07 -1.61", "Se -1.86 -1.08 -1.60"]}, {"charge": 1, "method": "HSE06", "net_spin_μB": 1, "structure": "A site of Se is empty, and around it Sn–Sn is 4.15 (×2) and 4.33 Å, against 3.82 Å in the perfect sheet. The sheet bends by 0.2 Å across the cell.", "largest_moments_μB": ["Sn 0.26", "Se 0.15", "Se 0.15", "Se 0.13", "Se 0.13"], "one_electron_levels_in_the_gap_eV": {"HSE06": ["0.84: up, filled, 67% on Se, 33% on Sn"], "r²SCAN+rVV10 with spin–orbit coupling": []}, "charge_correction_eV": 0.56, "nearest_atoms": ["Sn 0.00 -2.30 0.05", "Sn -2.17 1.20 -0.40", "Sn 2.17 1.20 -0.40", "Se -1.89 3.19 1.35", "Se 1.89 3.19 1.35", "Se -3.76 0.07 1.44", "Se 3.76 0.07 1.44", "Se -1.94 -1.10 -1.61", "Se 1.94 -1.10 -1.61", "Se -2.00 -3.33 1.63", "Se 2.00 -3.33 1.63", "Se 0.00 2.13 -1.69"]}, {"charge": 0, "method": "HSE06", "net_spin_μB": 0, "structure": "A site of Se is empty, and around it Sn–Sn is 4.00 (×2) and 4.35 Å, against 3.82 Å in the perfect sheet. The sheet bends by 0.3 Å across the cell.", "one_electron_levels_in_the_gap_eV": {"HSE06": ["0.61: filled, 70% on Se, 30% on Sn"], "r²SCAN+rVV10 with spin–orbit coupling": ["0.57 (×2): filled"]}, "nearest_atoms": ["Sn 0.00 -2.07 0.51", "Sn 2.17 1.15 -0.46", "Sn -2.17 1.15 -0.46", "Se -1.88 3.15 1.28", "Se 1.88 3.15 1.28", "Se 3.78 0.10 1.44", "Se -3.78 0.10 1.44", "Se 1.99 -1.14 -1.60", "Se -1.99 -1.14 -1.60", "Se 0.00 2.11 -1.76", "Se 2.16 -3.38 1.81", "Se -2.16 -3.38 1.81"], "next_states_found": [{"higher_by_eV": {"HSE06": 0.24}, "net_spin_μB": 0, "structure": "A site of Se is empty, and around it Sn–Sn is 4.27 Å, against 3.82 Å in the perfect sheet."}, {"higher_by_eV": {"HSE06": 0.36}, "net_spin_μB": 2, "structure": "A site of Se is empty, and around it Sn–Sn is 4.26 and 4.28 (×2) Å, against 3.82 Å in the perfect sheet."}]}, {"charge": -2, "method": "HSE06", "net_spin_μB": 0, "structure": "A site of Se is empty, and around it Sn–Sn is 3.44 and 4.04 (×2) Å, against 3.82 Å in the perfect sheet. The sheet bends by 0.2 Å across the cell.", "one_electron_levels_in_the_gap_eV": {"HSE06": ["0.19: filled, 91% on Se, 9% on Sn", "0.72: filled, 71% on Se, 29% on Sn", "1.01: filled, 68% on Se, 32% on Sn"], "r²SCAN+rVV10 with spin–orbit coupling": ["0.07 (×2): filled", "0.66 (×2): filled", "0.90 (×2): filled"]}, "charge_correction_eV": 2.18, "nearest_atoms": ["Sn 0.11 -2.05 0.15", "Sn 1.84 0.93 0.16", "Sn -2.13 1.23 -0.57", "Se -1.95 3.17 1.33", "Se -3.72 0.10 1.33", "Se 1.83 3.53 1.66", "Se -2.14 -3.35 1.65", "Se 2.10 -3.40 1.74", "Se 4.00 -0.12 1.75", "Se -0.06 2.26 -1.76", "Se -1.99 -1.07 -1.76", "Se 2.14 -1.24 -1.64"]}], "lowest_neutral_shapes_of_the_search": [{"method": "r²SCAN+rVV10, roughly, in the small cell", "above_the_lowest_eV": 0.0, "net_spin_μB": 0, "structure": "A site of Se is empty, and around it Sn–Sn is 3.93, 3.95 and 4.27 Å, against 3.82 Å in the perfect sheet. The sheet bends by 0.2 Å across the cell."}, {"method": "r²SCAN+rVV10, roughly, in the small cell", "above_the_lowest_eV": 0.21, "net_spin_μB": 0, "structure": "One Sn lies 0.95 Å along the normal and 0.64 Å sideways from a site of Sn, with 4 Se at 2.76 (×2) and 2.95 (×2) Å. From it, that site's other neighbours are 1 Se at 3.88 Å. A site of Se is empty, and around it Sn–Sn is 4.24 Å, against 3.82 Å in the perfect sheet. Those two sites are 2.71 Å apart."}, {"method": "r²SCAN+rVV10, roughly, in the small cell", "above_the_lowest_eV": 0.87, "net_spin_μB": 0, "structure": "One Se lies 1.79 Å inwards and 0.45 Å sideways from a site of Se, with 3 Sn at 2.58 (×2) and 2.93 Å. A site of Se is empty, and around it Sn–Sn is 3.70, 3.72 and 4.40 Å, against 3.82 Å in the perfect sheet. Those two sites are 3.85 Å apart. Of the host's atoms, these have drawn apart: Se–Sn from 2.71 to 3.71 Å and Se–Sn from 2.71 to 3.73 Å. The sheet bends by 0.3 Å across the cell."}], "run_times": ["r²SCAN+rVV10 single point in our DFT code (36 atoms): 18 s on 4 vCPUs (AMD EPYC).", "r²SCAN+rVV10 rough relaxations of the search, up to eight in turn, in our DFT code, 14 runs (35 atoms): 65 to 1,407 s each on 4 vCPUs (AMD EPYC, Intel Xeon).", "relaxations with a learned potential, and not DFT (35 atoms): 2 s on one shared H100.", "relaxations with the learned potential PET-MAD, and not DFT (35 atoms): 51 s on 16 vCPUs (Intel Xeon).", "r²SCAN+rVV10 single point in our DFT code, 6 runs (107 to 108 atoms): 45 to 113 s each on 16 vCPUs (AMD EPYC, Intel Xeon).", "r²SCAN+rVV10 relaxation in our DFT code, 9 runs (107 atoms): 104 to 522 s each on 16 vCPUs (AMD EPYC, Intel Xeon).", "HSE06 single point in our DFT code (108 atoms): 14 s on one H200.", "HSE06 relaxation in our DFT code, 6 runs (107 atoms): 14 to 19 s each on one H200.", "HSE06 relaxation in our DFT code, 2 runs (107 atoms): 232 to 971 s each on 16 vCPUs (AMD EPYC).", "HSE06 relaxation in our DFT code, 2 runs (107 atoms): 24 to 37 s each on one H100.", "HSE06 search for a lower electronic state in our DFT code, 3 runs (107 atoms): 31 to 49 s each on one H200.", "r²SCAN+rVV10 search for a lower electronic state in our DFT code, 4 runs (107 atoms): 239 to 305 s each on 16 vCPUs (AMD EPYC).", "screened hybrid single point in our DFT code (108 atoms): 36 s on one H200.", "screened hybrid single point with a search for a lower electronic state in our DFT code, 3 runs (107 atoms): 46 to 101 s each on one H200.", "rev-vdW-DF2 single point in our DFT code (108 atoms): 47 s on 16 vCPUs (AMD EPYC).", "rev-vdW-DF2 relaxation with a search for a lower electronic state in our DFT code, 4 runs (107 atoms): 68 to 235 s each on 16 vCPUs (AMD EPYC).", "r²SCAN+rVV10 spin–orbit single point in our DFT code (108 atoms): 14 s on one H200.", "r²SCAN+rVV10 spin–orbit single point with a search for a lower electronic state in our DFT code, 3 runs (107 atoms): 13 to 33 s each on one H200.", "HSE06 search for a lower electronic state in our DFT code, in which at least one calculation stopped for want of memory (107 atoms): 1,278 s on 16 vCPUs (AMD EPYC).", "HSE06 search for a lower electronic state in our DFT code (107 atoms): 792 s on 60 vCPUs (Intel Xeon).", "screened hybrid single point with a search for a lower electronic state in our DFT code (107 atoms): 3,345 s on 16 vCPUs (Intel Xeon).", "r²SCAN+rVV10 spin–orbit single point with a search for a lower electronic state in our DFT code (107 atoms): 115 s on 32 vCPUs (AMD EPYC)."]}